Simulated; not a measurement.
{"series": "Responses to fields and strains: Fluorite oxides with 4 Gd on cation sites and 4 Nb on cation sites, in a cell of 32 formula units, stress-free", "what_changes": "the host", "about": "These values are gathered from the members' own records, and the series may have further members that aren't given here. A pair of members is compared in the methods that have both. The methods disagree on it if two put it in opposite orders, each by more than any stated margin, and it's otherwise too close to tell if one is within that margin. Signs are counted likewise. A percentage is null where the mean size is within the margin. Agreement between methods doesn't show that they're right.", "quantities": [{"quantity": "the polar phase's mean static permittivity", "methods_and_checks": ["DFT, for one domain at 0 K, from structures that the learned potential PET-MAD proposed. Each functional has its own relaxations. Against measurements, the static permittivity of stress-free cells in r²SCAN+rVV10 had errors of −31 to +145% (8 values) in HfO2 and its alloys and −11 to +27% (6 values) in ZrO2 and its alloys."], "members": [{"member": "Hf0.5Zr0.5O2", "r²SCAN+rVV10": 26.2, "r²SCAN": 27.7, "PBEsol": 27.5, "LDA": 25.4, "HSE06": 27.8}, {"member": "HfO2", "r²SCAN+rVV10": 24.3, "r²SCAN": 25.5, "PBEsol": 25.7, "LDA": 23.9, "HSE06": 25.4}, {"member": "ZrO2", "note": "In HSE06 the polar cell lies 38% of the way from the pure phase to the tetragonal phase, so its piezoelectric constants can be far from an undistorted one's.", "r²SCAN+rVV10": 28.6, "r²SCAN": 31.2, "PBEsol": 29.7, "LDA": 27.2, "HSE06": 35.8}], "agreement": {"margin": 0.3, "all methods": {"on_each_member's_sign": {"agree": 3, "disagree": 0}, "on_each_pair's_order": {"agree": 3, "disagree": 0}}, "r²SCAN against r²SCAN+rVV10": {"on_each_member's_sign": {"agree": 3, "disagree": 0}, "on_each_pair's_order": {"agree": 3, "disagree": 0}, "mean_difference": 1.77, "mean_absolute_difference_as_percent_of_the_mean_size": 6.7, "mean_absolute_difference_in_changes_between_members_as_percent_of_their_mean_size": 32.6}, "PBEsol against r²SCAN+rVV10": {"on_each_member's_sign": {"agree": 3, "disagree": 0}, "on_each_pair's_order": {"agree": 3, "disagree": 0}, "mean_difference": 1.27, "mean_absolute_difference_as_percent_of_the_mean_size": 4.8, "mean_absolute_difference_in_changes_between_members_as_percent_of_their_mean_size": 7.0}, "LDA against r²SCAN+rVV10": {"on_each_member's_sign": {"agree": 3, "disagree": 0}, "on_each_pair's_order": {"agree": 3, "disagree": 0}, "mean_difference": -0.867, "mean_absolute_difference_as_percent_of_the_mean_size": 3.3, "mean_absolute_difference_in_changes_between_members_as_percent_of_their_mean_size": 23.3}, "HSE06 against r²SCAN+rVV10": {"on_each_member's_sign": {"agree": 3, "disagree": 0}, "on_each_pair's_order": {"agree": 3, "disagree": 0}, "mean_difference": 3.3, "mean_absolute_difference_as_percent_of_the_mean_size": 12.5, "mean_absolute_difference_in_changes_between_members_as_percent_of_their_mean_size": 141.9}}}, {"quantity": "the polar phase's e33, in C/m²", "methods_and_checks": ["DFT, for one domain at 0 K, from structures that the learned potential PET-MAD proposed. Each functional has its own relaxations. Signs are for an axis along the polarisation, as counted from the fluorite structure. This quantity wasn't checked against measurements in HfO2 or ZrO2."], "members": [{"member": "Hf0.5Zr0.5O2", "r²SCAN+rVV10": -2.05, "r²SCAN": -2.05, "PBEsol": -1.85, "LDA": -1.98, "HSE06": -2.39}, {"member": "HfO2", "r²SCAN+rVV10": -1.84, "r²SCAN": -1.8, "PBEsol": -1.7, "LDA": -1.81, "HSE06": -2.02}, {"member": "ZrO2", "note": "In HSE06 the polar cell lies 38% of the way from the pure phase to the tetragonal phase, so its piezoelectric constants can be far from an undistorted one's.", "r²SCAN+rVV10": -2.44, "r²SCAN": -2.72, "PBEsol": -2.11, "LDA": -2.25, "HSE06": -2.04}], "agreement": {"margin": 0.015, "all methods": {"on_each_member's_sign": {"agree": 3, "disagree": 0}, "on_each_pair's_order": {"agree": 2, "disagree": 1}}, "r²SCAN against r²SCAN+rVV10": {"on_each_member's_sign": {"agree": 3, "disagree": 0}, "on_each_pair's_order": {"agree": 3, "disagree": 0}, "mean_difference": -0.08, "mean_absolute_difference_as_percent_of_the_mean_size": 5.1, "mean_absolute_difference_in_changes_between_members_as_percent_of_their_mean_size": 53.3}, "PBEsol against r²SCAN+rVV10": {"on_each_member's_sign": {"agree": 3, "disagree": 0}, "on_each_pair's_order": {"agree": 3, "disagree": 0}, "mean_difference": 0.223, "mean_absolute_difference_as_percent_of_the_mean_size": 10.6, "mean_absolute_difference_in_changes_between_members_as_percent_of_their_mean_size": 31.7}, "LDA against r²SCAN+rVV10": {"on_each_member's_sign": {"agree": 3, "disagree": 0}, "on_each_pair's_order": {"agree": 3, "disagree": 0}, "mean_difference": 0.0967, "mean_absolute_difference_as_percent_of_the_mean_size": 4.6, "mean_absolute_difference_in_changes_between_members_as_percent_of_their_mean_size": 26.7}, "HSE06 against r²SCAN+rVV10": {"on_each_member's_sign": {"agree": 3, "disagree": 0}, "on_each_pair's_order": {"agree": 2, "disagree": 1}, "mean_difference": -0.04, "mean_absolute_difference_as_percent_of_the_mean_size": 14.5, "mean_absolute_difference_in_changes_between_members_as_percent_of_their_mean_size": 123.3}}}, {"quantity": "the polar phase's d33 with its plane clamped, in pm/V", "methods_and_checks": ["DFT, for one domain at 0 K, from structures that the learned potential PET-MAD proposed. Each functional has its own relaxations. Signs are for an axis along the polarisation, as counted from the fluorite structure. This quantity wasn't checked against measurements in HfO2 or ZrO2."], "members": [{"member": "Hf0.5Zr0.5O2", "note": "Its own record lists a doubt. The polar phase's softest strain has a modulus of 79 GPa in r²SCAN+rVV10, 67 GPa in r²SCAN, 74 GPa in PBEsol, 83 GPa in LDA and 48 GPa in HSE06, so the constants d that involve it are uncertain.", "r²SCAN+rVV10": -5.91, "r²SCAN": -5.89, "PBEsol": -5.46, "LDA": -5.69, "HSE06": -7.12}, {"member": "HfO2", "r²SCAN+rVV10": -5.12, "r²SCAN": -4.98, "PBEsol": -4.85, "LDA": -5.02, "HSE06": -5.7}, {"member": "ZrO2", "note": "In HSE06 the polar cell lies 38% of the way from the pure phase to the tetragonal phase, so its piezoelectric constants can be far from an undistorted one's. The polar phase's softest strain has a modulus of 73 GPa in r²SCAN+rVV10, 56 GPa in r²SCAN, 70 GPa in PBEsol, 80 GPa in LDA and 23 GPa in HSE06, so the constants d that involve it are uncertain.", "r²SCAN+rVV10": -7.33, "r²SCAN": -8.37, "PBEsol": -6.43, "LDA": -6.68, "HSE06": -7.08}], "agreement": {"margin": 0.05, "all methods": {"on_each_member's_sign": {"agree": 3, "disagree": 0}, "on_each_pair's_order": {"agree": 2, "disagree": 0, "too_close_to_tell": 1}}, "r²SCAN against r²SCAN+rVV10": {"on_each_member's_sign": {"agree": 3, "disagree": 0}, "on_each_pair's_order": {"agree": 3, "disagree": 0}, "mean_difference": -0.293, "mean_absolute_difference_as_percent_of_the_mean_size": 6.5, "mean_absolute_difference_in_changes_between_members_as_percent_of_their_mean_size": 53.4}, "PBEsol against r²SCAN+rVV10": {"on_each_member's_sign": {"agree": 3, "disagree": 0}, "on_each_pair's_order": {"agree": 3, "disagree": 0}, "mean_difference": 0.54, "mean_absolute_difference_as_percent_of_the_mean_size": 8.8, "mean_absolute_difference_in_changes_between_members_as_percent_of_their_mean_size": 28.5}, "LDA against r²SCAN+rVV10": {"on_each_member's_sign": {"agree": 3, "disagree": 0}, "on_each_pair's_order": {"agree": 3, "disagree": 0}, "mean_difference": 0.323, "mean_absolute_difference_as_percent_of_the_mean_size": 5.3, "mean_absolute_difference_in_changes_between_members_as_percent_of_their_mean_size": 24.9}, "HSE06 against r²SCAN+rVV10": {"on_each_member's_sign": {"agree": 3, "disagree": 0}, "on_each_pair's_order": {"agree": 2, "disagree": 0, "too_close_to_tell": 1}, "mean_difference": -0.513, "mean_absolute_difference_as_percent_of_the_mean_size": 11.1, "mean_absolute_difference_in_changes_between_members_as_percent_of_their_mean_size": 66.1}}}, {"quantity": "the tetragonal phase's mean static permittivity", "methods_and_checks": ["DFT, for one domain at 0 K, from structures that the learned potential PET-MAD proposed. Each functional has its own relaxations. Against measurements, the static permittivity of stress-free cells in r²SCAN+rVV10 had errors of −31 to +145% (8 values) in HfO2 and its alloys and −11 to +27% (6 values) in ZrO2 and its alloys."], "members": [{"member": "Hf0.5Zr0.5O2", "note": "In HSE06 the tetragonal cell has distorted with the cell's own period, and only 79% of the Hf and Zr that could have eight bonds keep them. That can halve its permittivity. The other methods are in a less distorted form.", "r²SCAN+rVV10": 36.6, "r²SCAN": 39.2, "PBEsol": 38.6, "LDA": 35.2, "HSE06": 37.3}, {"member": "HfO2", "note": "In every method the tetragonal cell has distorted with the cell's own period, and only 71 to 79% of the Hf and Zr that could have eight bonds keep them. That can halve its permittivity.", "r²SCAN+rVV10": 37.5, "r²SCAN": 39.3, "PBEsol": 40.7, "LDA": 35.3, "HSE06": 36.9}, {"member": "ZrO2", "r²SCAN+rVV10": 35.8, "r²SCAN": 37.6, "PBEsol": 38.4, "LDA": 35.5, "HSE06": 36.6}], "agreement": {"margin": 0.4, "all methods": {"on_each_member's_sign": {"agree": 3, "disagree": 0}, "on_each_pair's_order": {"agree": 0, "disagree": 0, "too_close_to_tell": 3}}, "r²SCAN against r²SCAN+rVV10": {"on_each_member's_sign": {"agree": 3, "disagree": 0}, "on_each_pair's_order": {"agree": 2, "disagree": 0, "too_close_to_tell": 1}, "mean_difference": 2.07, "mean_absolute_difference_as_percent_of_the_mean_size": 5.6, "mean_absolute_difference_in_changes_between_members_as_percent_of_their_mean_size": 47.1}, "PBEsol against r²SCAN+rVV10": {"on_each_member's_sign": {"agree": 3, "disagree": 0}, "on_each_pair's_order": {"agree": 2, "disagree": 0, "too_close_to_tell": 1}, "mean_difference": 2.6, "mean_absolute_difference_as_percent_of_the_mean_size": 7.1, "mean_absolute_difference_in_changes_between_members_as_percent_of_their_mean_size": 70.6}, "LDA against r²SCAN+rVV10": {"on_each_member's_sign": {"agree": 3, "disagree": 0}, "on_each_pair's_order": {"agree": 0, "disagree": 0, "too_close_to_tell": 3}, "mean_difference": -1.3, "mean_absolute_difference_as_percent_of_the_mean_size": 3.5, "mean_absolute_difference_in_changes_between_members_as_percent_of_their_mean_size": 111.8}, "HSE06 against r²SCAN+rVV10": {"on_each_member's_sign": {"agree": 3, "disagree": 0}, "on_each_pair's_order": {"agree": 1, "disagree": 0, "too_close_to_tell": 2}, "mean_difference": 0.3, "mean_absolute_difference_as_percent_of_the_mean_size": 1.9, "mean_absolute_difference_in_changes_between_members_as_percent_of_their_mean_size": 82.4}}}, {"quantity": "the monoclinic phase's mean static permittivity", "methods_and_checks": ["DFT, for one domain at 0 K, from structures that the learned potential PET-MAD proposed. Each functional has its own relaxations. Against measurements, the static permittivity of stress-free cells in r²SCAN+rVV10 had errors of −31 to +145% (8 values) in HfO2 and its alloys and −11 to +27% (6 values) in ZrO2 and its alloys."], "members": [{"member": "Hf0.5Zr0.5O2", "r²SCAN+rVV10": 20.6, "r²SCAN": 21.0, "PBEsol": 21.4, "LDA": 20.2, "HSE06": 20.2}, {"member": "HfO2", "r²SCAN+rVV10": 19.6, "r²SCAN": 20.0, "PBEsol": 20.5, "LDA": 19.4, "HSE06": 19.3}, {"member": "ZrO2", "r²SCAN+rVV10": 21.8, "r²SCAN": 22.1, "PBEsol": 22.5, "LDA": 21.2, "HSE06": 21.2}], "agreement": {"margin": 0.2, "all methods": {"on_each_member's_sign": {"agree": 3, "disagree": 0}, "on_each_pair's_order": {"agree": 3, "disagree": 0}}, "r²SCAN against r²SCAN+rVV10": {"on_each_member's_sign": {"agree": 3, "disagree": 0}, "on_each_pair's_order": {"agree": 3, "disagree": 0}, "mean_difference": 0.367, "mean_absolute_difference_as_percent_of_the_mean_size": 1.8, "mean_absolute_difference_in_changes_between_members_as_percent_of_their_mean_size": 4.5}, "PBEsol against r²SCAN+rVV10": {"on_each_member's_sign": {"agree": 3, "disagree": 0}, "on_each_pair's_order": {"agree": 3, "disagree": 0}, "mean_difference": 0.8, "mean_absolute_difference_as_percent_of_the_mean_size": 3.9, "mean_absolute_difference_in_changes_between_members_as_percent_of_their_mean_size": 9.1}, "LDA against r²SCAN+rVV10": {"on_each_member's_sign": {"agree": 3, "disagree": 0}, "on_each_pair's_order": {"agree": 3, "disagree": 0}, "mean_difference": -0.4, "mean_absolute_difference_as_percent_of_the_mean_size": 1.9, "mean_absolute_difference_in_changes_between_members_as_percent_of_their_mean_size": 18.2}, "HSE06 against r²SCAN+rVV10": {"on_each_member's_sign": {"agree": 3, "disagree": 0}, "on_each_pair's_order": {"agree": 3, "disagree": 0}, "mean_difference": -0.433, "mean_absolute_difference_as_percent_of_the_mean_size": 2.1, "mean_absolute_difference_in_changes_between_members_as_percent_of_their_mean_size": 13.6}}}]}